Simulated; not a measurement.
{"material": "amorphous SiO₂/largely crystalline HfO₂ with an oxide layer of 75% Li and 25% V", "family": "dipole layers between amorphous silica and largely crystalline hafnia", "design": {"dopant": "V", "codopant": "Li", "share": 75}, "added_cations_1e14_per_cm2": {"Li": 5.44, "V": 1.81}, "method": "Learned potentials made this structure. NEP89 quenched the two films, and PET-MAD relaxed them, and then, with every mass set to 25 u, melted the middle of the stack at 5000 K, held it at 3200 K for 4.5 ps, cooled it to 1400 K in 9 ps and then to 100 K, and relaxed it. r²SCAN at 500 eV (PAW, Γ point, dipole correction) then relaxed it for up to 12 steps, towards 0.12 eV/Å. Atoms tagged 0 stayed where the potentials put them, and those tagged 2 moved as one body. The undoped stacks' and crystalline oxides' values were calculated beforehand in the DFT code, with the same PAW files. A threshold shift is the vacuum step of a blank, which is the same stack with a layer of HfO₂, less this stack's.", "check_against_measurements": "This method missed its check: for six elements, differences between mean shifts were 0.32 V off, where 0.25 was allowed and predicting no change gives 0.44. That supports a large change's direction, and not its size. The other quantities are unchecked. No measured shift was compared for Li. No measured shift was compared for V.", "limits": "There is no silicon channel, gate metal or fixed charge, and the layer was put at the interface by hand. The potentials have no explicit long-range electrostatics. PET-MAD's energies favour large dipoles more than r²SCAN's do, so it probably exaggerates differences between layers. The slab's free faces can set its gap. The melt's height is fixed by an assumed volume for each oxide, which the added thickness mostly repeats.", "note": "This is one small glass. Its step scatters from glass to glass by 0.6 to 1.2 V, depending on the layer, so only the mean of many is a prediction. A state's shares are as the DFT code divides it among the atoms, and another division would give other shares.", "zero_of_the_shifts": "The blank only adds HfO₂ to HfO₂, which should shift nothing, yet its vacuum step lies 0.26 ± 0.05 V from that of the stack with no layer, for an unknown cause. So the zero of these shifts is unsure by about that much, and those from the blank were mostly more negative than the measured ones.", "threshold_shift_of_all_cells_V": {"mean": -0.813, "standard_error": 0.087, "cells": 126, "mean_from_the_stack_with_no_layer": -0.547}, "r2SCAN": {"vacuum_step_hafnia_less_silica_eV": -1.368, "slab_gap_eV": 2.418, "highest_filled_state_shares": {"O": 0.93, "Si": 0.04, "Hf": 0.01, "Li": 0.02, "V": 0.0}, "lowest_empty_state_shares": {"O": 0.27, "Si": 0.01, "Hf": 0.03, "Li": 0.0, "V": 0.7}, "threshold_shift_V": 0.452, "largest_force_left_eV_per_angstrom": 0.093, "dopants": {"Li": {"effective_coordination_number": 3.24, "oxygen_bond_angstrom": 1.989, "share_of_its_oxygens_on_Si": 0.39, "share_of_its_oxygens_on_Hf": 0.78}, "V": {"effective_coordination_number": 3.82, "oxygen_bond_angstrom": 1.721, "share_of_its_oxygens_on_Si": 0.25, "share_of_its_oxygens_on_Hf": 0.5}}, "Si_O_Si_bridges": 41, "oxygens_on_one_Si": 14, "O_O_bonds": 0}, "structure_from_the_learned_potentials": {"cell_angstrom": [10.5, 10.5, 29.0], "elements": "O O O O O O O O O O Si O O Si O Si O Si Si Si O O Si O Si Si O O O O O O O O O Si Si Si Si O O O O Si Si Si Si O O O O O O Si O Si Si Si O Si Si O O O Si O O O O O O O O O Hf O O Hf O O O O Hf Hf O Hf Hf O O O O O O O Hf Hf Hf O O O Hf O O O O Hf O O O O O Hf Hf O O O O Hf O O O Hf Hf O O Hf Hf O O O Hf O Hf O O Hf Hf O Hf O Hf O O O Li Li O Li O Li O V O O O V O Li Li O", "tags": "1111110101100110011011001100011111101000000011001010110101000101010000002122121222221111211211111221122111122212122222112121221122222111112122111111111111111111", "positions_angstrom": [[0.942, 4.675, 13.785], [3.267, 6.319, 13.163], [0.492, 2.864, 11.794], [0.984, 0.517, 10.603], [9.749, 5.129, 11.618], [2.903, 1.972, 11.344], [4.453, 9.65, 7.15], [10.154, 8.265, 12.812], [8.537, 1.467, 6.702], [8.577, 7.228, 10.779], [3.345, 5.234, 11.95], [7.376, 3.233, 5.389], [0.946, 4.693, 7.391], [3.375, 2.315, 12.86], [5.813, 0.145, 11.005], [6.876, 3.673, 9.312], [5.668, 2.308, 6.914], [5.627, 0.209, 12.6], [1.437, 2.077, 10.698], [7.638, 4.477, 6.43], [7.529, 4.734, 10.345], [6.972, 2.123, 9.802], [7.037, 1.801, 6.174], [3.736, 7.984, 9.209], [1.949, 8.741, 16.225], [10.236, 10.243, 9.928], [4.227, 7.091, 6.803], [0.634, 2.072, 6.982], [2.06, 8.692, 7.284], [5.174, 9.238, 13.149], [3.854, 3.885, 12.701], [1.846, 5.053, 11.356], [6.982, 0.612, 13.436], [4.191, 5.733, 10.696], [6.064, 6.658, 13.545], [10.15, 5.696, 7.414], [6.079, 7.959, 12.625], [1.544, 3.213, 7.72], [5.978, 0.838, 9.561], [6.539, 0.26, 5.797], [0.088, 8.867, 9.116], [5.784, 6.479, 8.779], [7.687, 3.846, 7.928], [4.573, 2.698, 8.04], [4.81, 3.867, 16.329], [4.821, 7.009, 9.956], [0.469, 8.68, 7.534], [9.09, 5.178, 6.289], [5.668, 7.77, 11.079], [5.279, 3.87, 8.954], [3.339, 4.194, 15.679], [10.352, 9.984, 6.758], [9.102, 9.826, 10.981], [8.916, 8.437, 11.807], [9.738, 0.863, 8.889], [0.588, 4.453, 12.18], [5.798, 6.813, 7.172], [8.858, 5.696, 10.388], [4.536, 1.378, 8.996], [9.944, 0.983, 7.288], [3.575, 8.362, 7.62], [5.013, 2.281, 16.682], [6.461, 5.6, 6.343], [2.45, 1.98, 14.094], [6.073, 9.755, 7.013], [4.669, 1.367, 13.127], [9.519, 5.755, 8.908], [6.605, 8.215, 6.861], [3.15, 3.108, 7.379], [6.627, 10.364, 8.429], [1.504, 2.949, 9.308], [10.481, 7.232, 7.017], [4.582, 1.4, 21.794], [6.0, 10.202, 16.146], [1.08, 8.121, 23.184], [1.077, 9.375, 21.6], [0.362, 5.209, 17.565], [6.329, 5.536, 22.083], [6.016, 4.36, 15.367], [1.082, 6.649, 21.796], [6.328, 4.162, 23.554], [8.076, 9.377, 21.601], [9.829, 5.538, 22.083], [4.582, 2.869, 23.185], [6.339, 7.576, 16.189], [1.201, 1.635, 19.551], [9.908, 0.422, 16.554], [0.885, 0.358, 17.996], [8.079, 6.652, 21.793], [10.25, 2.337, 16.092], [9.668, 8.008, 16.826], [1.083, 4.123, 21.604], [7.565, 7.673, 18.812], [6.448, 10.48, 19.641], [9.375, 3.686, 17.292], [1.072, 9.258, 19.404], [2.454, 5.703, 14.792], [2.831, 1.722, 23.611], [2.829, 4.162, 23.562], [1.895, 8.29, 17.814], [6.507, 1.425, 17.944], [9.825, 1.723, 23.611], [2.831, 6.973, 23.611], [4.69, 8.264, 18.184], [2.858, 5.62, 19.825], [7.046, 6.027, 15.178], [0.805, 9.75, 15.624], [6.329, 9.413, 23.559], [8.08, 1.405, 21.785], [4.58, 6.651, 21.792], [2.583, 0.128, 19.973], [9.827, 0.287, 22.084], [4.547, 4.069, 19.52], [6.328, 6.97, 23.61], [9.829, 6.973, 23.609], [4.586, 9.376, 21.598], [4.577, 4.124, 21.602], [2.829, 0.287, 22.083], [8.863, 6.43, 14.566], [9.964, 8.186, 19.548], [1.079, 1.4, 21.8], [8.187, 9.416, 19.472], [4.581, 8.121, 23.183], [9.886, 5.562, 19.939], [2.83, 9.414, 23.552], [8.079, 2.871, 23.18], [9.931, 8.036, 14.802], [3.778, 6.91, 16.156], [8.08, 4.129, 21.598], [6.334, 1.72, 23.608], [8.079, 8.121, 23.184], [9.828, 4.164, 23.555], [6.332, 0.284, 22.083], [6.151, 5.212, 19.988], [3.404, 9.432, 15.927], [1.104, 4.704, 19.378], [9.252, 6.73, 18.217], [8.396, 0.108, 17.852], [1.08, 2.872, 23.188], [8.191, 5.363, 17.057], [2.83, 5.534, 22.088], [9.824, 9.414, 23.556], [10.401, 3.02, 18.951], [1.425, 7.424, 15.302], [6.27, 6.326, 18.494], [0.988, 2.818, 14.643], [8.768, 9.829, 15.1], [3.342, 6.775, 18.225], [7.73, 1.628, 15.863], [7.438, 3.719, 19.873], [4.823, 4.821, 17.675], [7.252, 0.243, 15.11], [2.536, 3.079, 19.336], [7.576, 8.587, 12.705], [5.56, 2.435, 19.349], [4.771, 8.25, 16.531], [7.859, 2.837, 18.206], [3.675, 1.039, 15.319], [4.728, 9.56, 19.71], [10.048, 0.21, 20.042]]}, "structure_after_r2SCAN": {"cell_angstrom": [10.5, 10.5, 29.0], "elements": "O O O O O O O O O O Si O O Si O Si O Si Si Si O O Si O Si Si O O O O O O O O O Si Si Si Si O O O O Si Si Si Si O O O O O O Si O Si Si Si O Si Si O O O Si O O O O O O O O O Hf O O Hf O O O O Hf Hf O Hf Hf O O O O O O O Hf Hf Hf O O O Hf O O O O Hf O O O O O Hf Hf O O O O Hf O O O Hf Hf O O Hf Hf O O O Hf O Hf O O Hf Hf O Hf O Hf O O O Li Li O Li O Li O V O O O V O Li Li O", "tags": "1111110101100110011011001100011111101000000011001010110101000101010000002122121222221111211211111221122111122212122222112121221122222111112122111111111111111111", "positions_angstrom": [[0.853, 4.772, 13.75], [3.189, 6.367, 13.142], [0.433, 2.906, 11.77], [0.95, 0.532, 10.63], [9.745, 5.201, 11.584], [2.852, 2.017, 11.36], [4.453, 9.65, 7.15], [10.098, 8.288, 12.78], [8.537, 1.467, 6.702], [8.509, 7.254, 10.746], [3.339, 5.254, 11.959], [7.376, 3.233, 5.389], [0.946, 4.693, 7.391], [3.322, 2.378, 12.868], [5.749, 0.154, 10.996], [6.876, 3.673, 9.312], [5.668, 2.308, 6.914], [5.53, 0.238, 12.579], [1.395, 2.097, 10.703], [7.638, 4.477, 6.43], [7.521, 4.737, 10.344], [6.974, 2.121, 9.803], [7.037, 1.801, 6.174], [3.736, 7.984, 9.209], [1.743, 8.975, 16.157], [10.225, 10.243, 9.927], [4.227, 7.091, 6.803], [0.634, 2.072, 6.982], [2.06, 8.692, 7.284], [5.119, 9.262, 13.14], [3.89, 3.911, 12.679], [1.854, 5.036, 11.342], [6.892, 0.697, 13.374], [4.2, 5.757, 10.717], [5.972, 6.698, 13.494], [10.15, 5.696, 7.414], [6.033, 8.003, 12.595], [1.544, 3.213, 7.72], [5.978, 0.838, 9.561], [6.539, 0.26, 5.797], [0.088, 8.867, 9.116], [5.784, 6.479, 8.779], [7.687, 3.846, 7.928], [4.573, 2.698, 8.04], [4.62, 4.04, 16.288], [4.82, 7.018, 9.952], [0.469, 8.68, 7.534], [9.09, 5.178, 6.289], [5.659, 7.827, 11.043], [5.279, 3.87, 8.954], [3.166, 4.383, 15.615], [10.352, 9.984, 6.758], [9.055, 9.843, 10.947], [8.863, 8.459, 11.772], [9.738, 0.863, 8.889], [0.561, 4.497, 12.15], [5.798, 6.813, 7.172], [8.826, 5.726, 10.368], [4.536, 1.378, 8.996], [9.944, 0.983, 7.288], [3.575, 8.362, 7.62], [4.8, 2.457, 16.69], [6.461, 5.6, 6.343], [2.371, 2.11, 14.097], [6.073, 9.755, 7.013], [4.551, 1.351, 13.151], [9.519, 5.755, 8.908], [6.605, 8.215, 6.861], [3.15, 3.108, 7.379], [6.627, 10.364, 8.429], [1.504, 2.949, 9.308], [10.481, 7.232, 7.017], [4.347, 1.716, 21.729], [5.751, 10.331, 16.043], [0.845, 8.437, 23.119], [0.842, 9.691, 21.535], [0.177, 5.473, 17.501], [6.094, 5.852, 22.018], [5.867, 4.462, 15.349], [0.847, 6.966, 21.731], [6.093, 4.478, 23.488], [7.841, 9.693, 21.536], [9.595, 5.854, 22.018], [4.347, 3.185, 23.12], [6.175, 7.755, 16.1], [0.982, 1.906, 19.478], [9.689, 0.645, 16.479], [0.646, 0.615, 17.93], [7.844, 6.968, 21.728], [10.043, 2.566, 16.03], [9.534, 8.223, 16.797], [0.848, 4.44, 21.539], [7.352, 7.953, 18.743], [6.219, 10.756, 19.566], [9.21, 3.936, 17.229], [0.849, 9.538, 19.339], [2.29, 5.905, 14.761], [2.597, 2.038, 23.546], [2.594, 4.479, 23.497], [1.699, 8.563, 17.759], [6.327, 1.685, 17.927], [9.59, 2.039, 23.546], [2.597, 7.289, 23.546], [4.527, 8.488, 18.088], [2.645, 5.929, 19.757], [6.884, 6.145, 15.189], [0.608, 9.987, 15.557], [6.094, 9.729, 23.494], [7.845, 1.721, 21.72], [4.345, 6.968, 21.727], [2.358, 0.411, 19.905], [9.592, 0.603, 22.019], [4.343, 4.345, 19.465], [6.094, 7.287, 23.545], [9.595, 7.289, 23.544], [4.351, 9.692, 21.534], [4.342, 4.44, 21.537], [2.594, 0.603, 22.018], [8.711, 6.565, 14.603], [9.737, 8.48, 19.499], [0.844, 1.716, 21.735], [7.965, 9.68, 19.422], [4.346, 8.437, 23.118], [9.692, 5.86, 19.878], [2.595, 9.73, 23.487], [7.845, 3.187, 23.115], [9.741, 8.199, 14.767], [3.612, 7.122, 16.073], [7.845, 4.445, 21.533], [6.099, 2.036, 23.543], [7.844, 8.438, 23.12], [9.593, 4.481, 23.49], [6.097, 0.6, 22.018], [5.911, 5.531, 19.922], [3.209, 9.633, 15.848], [0.909, 4.986, 19.317], [9.028, 6.988, 18.192], [8.188, 0.319, 17.78], [0.845, 3.189, 23.123], [7.971, 5.591, 17.06], [2.596, 5.851, 22.023], [9.59, 9.73, 23.491], [10.212, 3.312, 18.894], [1.25, 7.641, 15.249], [6.04, 6.629, 18.428], [0.891, 2.959, 14.638], [8.567, 9.966, 15.083], [3.13, 7.061, 18.154], [7.52, 1.774, 15.8], [7.173, 3.973, 19.799], [4.621, 5.032, 17.605], [7.052, 0.373, 15.067], [2.334, 3.358, 19.305], [7.535, 8.625, 12.692], [5.46, 2.766, 19.339], [4.613, 8.47, 16.434], [7.715, 3.058, 18.129], [3.554, 1.114, 15.301], [4.504, 9.817, 19.637], [9.825, 0.515, 19.979]]}, "run_times": ["melt and quench of 2 cells with the learned potential PET-MAD, 64 runs (160 atoms): 2,052 to 5,844 s each on 4 vCPUs (AMD EPYC, Intel Xeon).", "r²SCAN relaxation, 127 runs (160 atoms): 99 to 671 s each on 16 vCPUs (AMD EPYC, Intel Xeon).", "HSE06 single point, 4 runs (160 atoms): 463 to 882 s each on 16 vCPUs (AMD EPYC, Intel Xeon)."]}